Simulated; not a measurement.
{"formula": "Ba2TiO3F", "space_group": "P4/nmm", "property": "band gap and magnetic moments under pressure", "method": {"name": "r²SCAN+U (U = 1.4 eV on Ti), from cells of slightly less and more volume with the shape and atoms relaxed, at 0 K", "program": "dft", "known_error": "In our tests of r²SCAN on nine mostly stiff crystals without moments, the gap's dE/d ln V was on average 1.0 eV from the measured one and its dE/dP 7 meV per GPa, though a soft crystal's error per GPa can be many times that, and those tests say nothing of a magnet's slopes."}, "notes": ["The remaining notes are on the crystal's structure and ground state.", "r²SCAN+U can choose the wrong magnetic order, or give one to a crystal that really has none.", "A U can give moments to a compound with one d electron that really has none, as it does the metal SrVO₃, and VO₂, whose ions really pair."], "caution": "Some of these results are doubtful; see the notes after them.", "structure": {"origin_choice": 2, "cell": {"a": 4.056, "c": 13.766}, "sites": [["Ba", "2c", 0.25, 0.25, 0.1017], ["Ba", "2c", 0.25, 0.25, 0.3787], ["Ti", "2c", 0.25, 0.25, 0.7638], ["O", "2c", 0.25, 0.25, 0.9083], ["O", "4f", 0.75, 0.25, 0.2544], ["F", "2c", 0.25, 0.25, 0.5798]], "relaxed_in": "r²SCAN+U (U = 1.4 eV on Ti)", "starting_structure": "a calculated one from the Open Quantum Materials Database"}, "values": {"gap_slope_with_pressure_meV_per_GPa": -16.6, "gap_slope_with_log_volume_eV": 1.57, "least_direct_gap_slope_with_log_volume_eV": 1.55, "log_moment_slope_with_log_volume": 0.19, "hydrostatic_bulk_modulus_GPa": 94.1}, "ground_state": {"method": "r²SCAN+U", "program": "dft", "energy_above_hull_meV_per_atom": 38, "band_gap_eV": 0.87, "magnetic_order": "antiferromagnetic", "kind_of_order_is_decided_in_this_method": false}, "notes_on_the_results": {"notes": ["With 2% less and more volume (steps of 0.02 in ln V), and the shape and atoms relaxed, in the same magnetic order, the pressure changes by +1.99 and −1.78 GPa, which is a bulk modulus of 94.1 GPa. Each 1% of volume changes a by 0.26% and c by 0.49%.", "The r²SCAN+U gap changes by −33 meV when squeezed and by +29 meV when stretched, so dE/d ln V is 1.57 eV and dE/dP is −16.6 meV per GPa.", "The gap stays direct, so the least direct gap has nearly the same slope.", "The integral of the spin density's size, which is 0.14 μB per atom, changes by −0.39% when squeezed and by +0.37% when stretched, so d ln m/d ln V is 0.19.", "Its elastic constants didn't settle whether the structure is mechanically stable, and these results are for it with its symmetry kept.", "The remaining notes are on the crystal's structure and ground state.", "The lowest calculated mixture of competing phases rests on the fitted energy of Ti, with which that metal's compounds are usually off by 0.1 eV for each of its atoms, and seldom by over 0.3. Alloys and other metal-rich compounds of Ti are left out in r²SCAN+U, and one of them might lower the mixture.", "The magnetic order is undecided, since the lowest states are too close to rank with confidence.", "The gap depends on the order: in r²SCAN+U and on the same k-points, another state, with a net moment of 1.0 μB per formula unit, has a gap that is 0.63 eV narrower."]}, "run_times": {"this_property": ["r²SCAN+U relaxation in a fixed cell, 6 runs (28 atoms, 100 k-points, spin-polarised): from 37 s (1 step) to 2.0 min (3 steps) on 16 vCPUs, summing to 7.5 min.", "r²SCAN+U single point with band energies, 3 runs (28 atoms, 100 k-points, bands at 74 k-points, spin-polarised): 65 to 90 s each on 16 vCPUs, summing to 3.9 min.", "Together these used 3.0 vCPU-hours."]}}